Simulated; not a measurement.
{"material": "amorphous Si₀.₈Tm₀.₂O₁.₉ on 4H-SiC", "family": "amorphous insulators on GaN and silicon carbide", "design": {"channel": "4H-SiC", "host": "Si", "guest": "Tm", "share": 0.2, "nitrogen": 0}, "what": "one periodic stack of amorphous Si₀.₈Tm₀.₂O₁.₉ and 4H-SiC(0001), with two interfaces", "formula": "Tm8C120H24O88Si152", "method": "Quenched from the melt with the learned potential PET-MAD, and partly relaxed in r²SCAN (our DFT code) with the channel's inner planes held. The barriers use this stack's line-up, HSE06 edges for the channel, and dielectric-dependent PBE0 edges for the vibrating glass. The channel is two mirrored halves, whose backs are capped with hydrogen and face each other across a gap.", "check_against_measurements": {"summary": "Barriers for holes were compared with 18 photoemission values from three groups, mostly of simple oxides on GaN. A change of insulator within one group's values was 0.63 eV off, against 1.03 eV for predicting no change, but among the metal oxides alone it was hardly better than predicting no change. Barriers for electrons failed the same check (1.6 eV off, no better than no change), and oxynitrides, the interface's own dipole and the other properties are unchecked.", "properties": {"barrier for holes": {"bar": "missed, with an error in a change of 0.63 eV, where 0.5 was allowed and predicting no change gives 1.03", "least_change_taken_as_resolved": "0.65 eV"}}, "failed": {"barrier for electrons": "an error in a change of 1.63 eV, against a bar of 0.50 and 1.60 for predicting no change"}}, "known_limit": "Against 12 measured cases on GaN and SiC, ten of this method's conduction edges were within about 0.8 eV, as often high as low. MgO's was about 3 eV too low, and that of an oxide of Al and Ti 1.5 eV too high. So a change in the barrier for electrons between insulators was no better than predicting none. Where our DFT code holds a lanthanide's 4f shell in the core, it uses pslibrary's PAW files with an added f projector. That projector was set by agreement with VASP, so a repeat in VASP isn't wholly independent.", "caveats": ["The learned potential treated Tm as Lu. DFT has Tm with its 4f shell in the core, so the edges leave out any 4f levels.", "By our own rule, a cell is partly crystallised if its cations' strongest Bragg peak is over half a perfect crystal's. Glassy ones have 0.15 to 0.4 of it, and some lie between.", "The hybrid's gaps of these glasses can miss those of real films by about 2 eV either way. Silica's is 9.9 eV against a measured 8.9 (Afanas'ev and Stesmans, 2000), and MgO's barriers on GaN are 2.3 eV for holes and 0.1 for electrons, against a measured 1.2 and 2.8 (Supardan and colleagues, 2019)."], "against_photoemission": "This very pair wasn't compared. In the check's SiO₂ on 4H-SiC, the insulator's conduction edge over the channel's valence edge is 0.13 eV above one group's measured value, and the barrier for holes is 0.88 eV above one group's measured value. This design may miss by another amount.", "quench_ps": 13.8, "partly_crystallised": false, "strongest_bragg_peak_of_the_cations": 0.189, "barriers_ev": {"electrons": 2.699, "holes": 2.573}, "r2scan_gap_at_one_k_point_ev": 2.546, "largest_force_left_ev_angstrom": 0.086, "structure_from_learned_potential": {"lattice_angstrom": [[9.228, 5.328, 0.0], [-9.228, 5.328, 0.0], [0.0, 0.0, 48.18]], "sites_fractional": [["Si", 0.9987, 0.4985, 0.5707], ["Si", 0.1695, 0.8378, 0.569], ["Si", 0.0037, 0.0094, 0.5703], ["Si", 0.1713, 0.3365, 0.5675], ["Si", 0.331, 0.6692, 0.5662], ["Si", 0.3351, 0.1677, 0.5669], ["Si", 0.497, 0.5074, 0.5686], ["Si", 0.6633, 0.8341, 0.5688], ["Si", 0.5003, 0.0029, 0.5676], ["Si", 0.6663, 0.3458, 0.5698], ["Si", 0.8363, 0.6687, 0.5691], ["Si", 0.8292, 0.1694, 0.5698], ["C", 0.1624, 0.668, 0.5563], ["C", 0.3338, 0.001, 0.5542], ["C", 0.1684, 0.1685, 0.555], ["C", 0.3325, 0.5029, 0.5541], ["C", 0.5005, 0.8374, 0.5545], ["C", 0.4988, 0.3397, 0.5563], ["C", 0.6687, 0.6693, 0.556], ["C", 0.8327, 0.0022, 0.5573], ["C", 0.665, 0.1744, 0.5566], ["C", 0.8353, 0.5029, 0.5558], ["C", 0.0015, 0.8391, 0.5576], ["C", 0.0005, 0.3335, 0.5564], ["Si", 0.1652, 0.6667, 0.5167], ["Si", 0.3333, 0.9997, 0.5158], ["Si", 0.1665, 0.1665, 0.5162], ["Si", 0.3332, 0.5001, 0.5157], ["Si", 0.5004, 0.8344, 0.516], ["Si", 0.5001, 0.3347, 0.5166], ["Si", 0.6671, 0.667, 0.5167], ["Si", 0.8333, 0.0003, 0.5172], ["Si", 0.6665, 0.1686, 0.5169], ["Si", 0.8337, 0.5001, 0.5167], ["Si", 0.0002, 0.8346, 0.5172], ["Si", 0.9999, 0.3334, 0.517], ["C", 0.1667, 0.5, 0.5036], ["C", 0.3333, 0.8333, 0.5036], ["C", 0.1667, 1.0, 0.5036], ["C", 0.3333, 0.3333, 0.5036], ["C", 0.5, 0.6667, 0.5036], ["C", 0.5, 0.1667, 0.5036], ["C", 0.6667, 0.5, 0.5036], ["C", 0.8333, 0.8333, 0.5036], ["C", 0.6667, 1.0, 0.5036], ["C", 0.8333, 0.3333, 0.5036], ["C", 0.0, 0.6667, 0.5036], ["C", 0.0, 0.1667, 0.5036], ["Si", 0.1667, 0.5, 0.4643], ["Si", 0.3333, 0.8333, 0.4643], ["Si", 0.1667, 1.0, 0.4643], ["Si", 0.3333, 0.3333, 0.4643], ["Si", 0.5, 0.6667, 0.4643], ["Si", 0.5, 0.1667, 0.4643], ["Si", 0.6667, 0.5, 0.4643], ["Si", 0.8333, 0.8333, 0.4643], ["Si", 0.6667, 1.0, 0.4643], ["Si", 0.8333, 0.3333, 0.4643], ["Si", 0.0, 0.6667, 0.4643], ["Si", 0.0, 0.1667, 0.4643], ["C", 0.1667, 0.6667, 0.4512], ["C", 0.3333, 0.0, 0.4512], ["C", 0.1667, 0.1667, 0.4512], ["C", 0.3333, 0.5, 0.4512], ["C", 0.5, 0.8333, 0.4512], ["C", 0.5, 0.3333, 0.4512], ["C", 0.6667, 0.6667, 0.4512], ["C", 0.8333, 0.0, 0.4512], ["C", 0.6667, 0.1667, 0.4512], ["C", 0.8333, 0.5, 0.4512], ["C", 0.0, 0.8333, 0.4512], ["C", 0.0, 0.3333, 0.4512], ["Si", 0.1667, 0.6667, 0.412], ["Si", 0.3333, 0.0, 0.412], ["Si", 0.1667, 0.1667, 0.412], ["Si", 0.3333, 0.5, 0.412], ["Si", 0.5, 0.8333, 0.412], ["Si", 0.5, 0.3333, 0.412], ["Si", 0.6667, 0.6667, 0.412], ["Si", 0.8333, 0.0, 0.412], ["Si", 0.6667, 0.1667, 0.412], ["Si", 0.8333, 0.5, 0.412], ["Si", 0.0, 0.8333, 0.412], ["Si", 0.0, 0.3333, 0.412], ["C", 1.0, 0.5, 0.3991], ["C", 0.1667, 0.8333, 0.3991], ["C", 0.0, 0.0, 0.3991], ["C", 0.1667, 0.3333, 0.3991], ["C", 0.3333, 0.6667, 0.3991], ["C", 0.3333, 0.1667, 0.3991], ["C", 0.5, 0.5, 0.3991], ["C", 0.6667, 0.8333, 0.3991], ["C", 0.5, 1.0, 0.3991], ["C", 0.6667, 0.3333, 0.3991], ["C", 0.8333, 0.6667, 0.3991], ["C", 0.8333, 0.1667, 0.3991], ["Si", 1.0, 0.5, 0.3598], ["Si", 0.1667, 0.8333, 0.3598], ["Si", 0.0, 0.0, 0.3598], ["Si", 0.1667, 0.3333, 0.3598], ["Si", 0.3333, 0.6667, 0.3598], ["Si", 0.3333, 0.1667, 0.3598], ["Si", 0.5, 0.5, 0.3598], ["Si", 0.6667, 0.8333, 0.3598], ["Si", 0.5, 1.0, 0.3598], ["Si", 0.6667, 0.3333, 0.3598], ["Si", 0.8333, 0.6667, 0.3598], ["Si", 0.8333, 0.1667, 0.3598], ["C", 0.1667, 0.6667, 0.3467], ["C", 0.3333, 0.0, 0.3467], ["C", 0.1667, 0.1667, 0.3467], ["C", 0.3333, 0.5, 0.3467], ["C", 0.5, 0.8333, 0.3467], ["C", 0.5, 0.3333, 0.3467], ["C", 0.6667, 0.6667, 0.3467], ["C", 0.8333, 0.0, 0.3467], ["C", 0.6667, 0.1667, 0.3467], ["C", 0.8333, 0.5, 0.3467], ["C", 0.0, 0.8333, 0.3467], ["C", 0.0, 0.3333, 0.3467], ["H", 0.1667, 0.6667, 0.3245], ["H", 0.3333, 0.0, 0.3245], ["H", 0.1667, 0.1667, 0.3245], ["H", 0.3333, 0.5, 0.3245], ["H", 0.5, 0.8333, 0.3245], ["H", 0.5, 0.3333, 0.3245], ["H", 0.6667, 0.6667, 0.3245], ["H", 0.8333, 0.0, 0.3245], ["H", 0.6667, 0.1667, 0.3245], ["H", 0.8333, 0.5, 0.3245], ["H", 0.0, 0.8333, 0.3245], ["H", 0.0, 0.3333, 0.3245], ["Si", 0.001, 0.5042, 0.0011], ["Si", 0.1728, 0.8385, 0.9998], ["Si", 0.0013, 0.0076, 0.0003], ["Si", 0.1633, 0.3393, 0.0002], ["Si", 0.3366, 0.6725, 0.0003], ["Si", 0.3304, 0.1729, 0.001], ["Si", 0.5062, 0.5092, 0.9994], ["Si", 0.6707, 0.8426, 0.0004], ["Si", 0.5025, 0.0058, 0.0015], ["Si", 0.6676, 0.3354, 0.0009], ["Si", 0.8364, 0.683, 0.9979], ["Si", 0.8379, 0.1741, 0.0013], ["C", 0.1692, 0.671, 0.0132], ["C", 0.3351, 0.0069, 0.0133], ["C", 0.1655, 0.1733, 0.0133], ["C", 0.3361, 0.5044, 0.0116], ["C", 0.5023, 0.838, 0.0135], ["C", 0.5011, 0.339, 0.0124], ["C", 0.6691, 0.6739, 0.013], ["C", 0.8356, 0.0061, 0.0139], ["C", 0.6689, 0.1705, 0.0137], ["C", 0.8334, 0.5094, 0.0113], ["C", 0.0059, 0.8404, 0.0121], ["C", 0.0011, 0.3395, 0.0151], ["Si", 0.1671, 0.6673, 0.0524], ["Si", 0.3332, 0.001, 0.0525], ["Si", 0.1658, 0.1675, 0.0524], ["Si", 0.3338, 0.5008, 0.0519], ["Si", 0.5006, 0.8339, 0.0525], ["Si", 0.5002, 0.3345, 0.0522], ["Si", 0.6672, 0.6677, 0.0521], ["Si", 0.8337, 0.001, 0.0526], ["Si", 0.6671, 0.167, 0.0527], ["Si", 0.8333, 0.5023, 0.0517], ["Si", 0.001, 0.8341, 0.0519], ["Si", 0.0003, 0.3341, 0.0531], ["C", 0.1667, 0.5, 0.0652], ["C", 0.3333, 0.8333, 0.0652], ["C", 0.1667, 1.0, 0.0652], ["C", 0.3333, 0.3333, 0.0652], ["C", 0.5, 0.6667, 0.0652], ["C", 0.5, 0.1667, 0.0652], ["C", 0.6667, 0.5, 0.0652], ["C", 0.8333, 0.8333, 0.0652], ["C", 0.6667, 1.0, 0.0652], ["C", 0.8333, 0.3333, 0.0652], ["C", 0.0, 0.6667, 0.0652], ["C", 0.0, 0.1667, 0.0652], ["Si", 0.1667, 0.5, 0.1045], ["Si", 0.3333, 0.8333, 0.1045], ["Si", 0.1667, 1.0, 0.1045], ["Si", 0.3333, 0.3333, 0.1045], ["Si", 0.5, 0.6667, 0.1045], ["Si", 0.5, 0.1667, 0.1045], ["Si", 0.6667, 0.5, 0.1045], ["Si", 0.8333, 0.8333, 0.1045], ["Si", 0.6667, 1.0, 0.1045], ["Si", 0.8333, 0.3333, 0.1045], ["Si", 0.0, 0.6667, 0.1045], ["Si", 0.0, 0.1667, 0.1045], ["C", 0.1667, 0.6667, 0.1176], ["C", 0.3333, 0.0, 0.1176], ["C", 0.1667, 0.1667, 0.1176], ["C", 0.3333, 0.5, 0.1176], ["C", 0.5, 0.8333, 0.1176], ["C", 0.5, 0.3333, 0.1176], ["C", 0.6667, 0.6667, 0.1176], ["C", 0.8333, 0.0, 0.1176], ["C", 0.6667, 0.1667, 0.1176], ["C", 0.8333, 0.5, 0.1176], ["C", 0.0, 0.8333, 0.1176], ["C", 0.0, 0.3333, 0.1176], ["Si", 0.1667, 0.6667, 0.1568], ["Si", 0.3333, 0.0, 0.1568], ["Si", 0.1667, 0.1667, 0.1568], ["Si", 0.3333, 0.5, 0.1568], ["Si", 0.5, 0.8333, 0.1568], ["Si", 0.5, 0.3333, 0.1568], ["Si", 0.6667, 0.6667, 0.1568], ["Si", 0.8333, 0.0, 0.1568], ["Si", 0.6667, 0.1667, 0.1568], ["Si", 0.8333, 0.5, 0.1568], ["Si", 0.0, 0.8333, 0.1568], ["Si", 0.0, 0.3333, 0.1568], ["C", 1.0, 0.5, 0.1697], ["C", 0.1667, 0.8333, 0.1697], ["C", 0.0, 0.0, 0.1697], ["C", 0.1667, 0.3333, 0.1697], ["C", 0.3333, 0.6667, 0.1697], ["C", 0.3333, 0.1667, 0.1697], ["C", 0.5, 0.5, 0.1697], ["C", 0.6667, 0.8333, 0.1697], ["C", 0.5, 1.0, 0.1697], ["C", 0.6667, 0.3333, 0.1697], ["C", 0.8333, 0.6667, 0.1697], ["C", 0.8333, 0.1667, 0.1697], ["Si", 1.0, 0.5, 0.209], ["Si", 0.1667, 0.8333, 0.209], ["Si", 0.0, 0.0, 0.209], ["Si", 0.1667, 0.3333, 0.209], ["Si", 0.3333, 0.6667, 0.209], ["Si", 0.3333, 0.1667, 0.209], ["Si", 0.5, 0.5, 0.209], ["Si", 0.6667, 0.8333, 0.209], ["Si", 0.5, 1.0, 0.209], ["Si", 0.6667, 0.3333, 0.209], ["Si", 0.8333, 0.6667, 0.209], ["Si", 0.8333, 0.1667, 0.209], ["C", 0.1667, 0.6667, 0.2221], ["C", 0.3333, 0.0, 0.2221], ["C", 0.1667, 0.1667, 0.2221], ["C", 0.3333, 0.5, 0.2221], ["C", 0.5, 0.8333, 0.2221], ["C", 0.5, 0.3333, 0.2221], ["C", 0.6667, 0.6667, 0.2221], ["C", 0.8333, 0.0, 0.2221], ["C", 0.6667, 0.1667, 0.2221], ["C", 0.8333, 0.5, 0.2221], ["C", 0.0, 0.8333, 0.2221], ["C", 0.0, 0.3333, 0.2221], ["H", 0.1667, 0.6667, 0.2443], ["H", 0.3333, 0.0, 0.2443], ["H", 0.1667, 0.1667, 0.2443], ["H", 0.3333, 0.5, 0.2443], ["H", 0.5, 0.8333, 0.2443], ["H", 0.5, 0.3333, 0.2443], ["H", 0.6667, 0.6667, 0.2443], ["H", 0.8333, 0.0, 0.2443], ["H", 0.6667, 0.1667, 0.2443], ["H", 0.8333, 0.5, 0.2443], ["H", 0.0, 0.8333, 0.2443], ["H", 0.0, 0.3333, 0.2443], ["O", 0.7346, 0.1194, 0.7284], ["O", 0.338, 0.3093, 0.869], ["O", 0.974, 0.3491, 0.9217], ["Tm", 0.5406, 0.4668, 0.8565], ["O", 0.2122, 0.1677, 0.6467], ["O", 0.2447, 0.1576, 0.7456], ["O", 0.6276, 0.8328, 0.7467], ["O", 0.0522, 0.108, 0.7067], ["O", 0.6734, 0.2952, 0.6975], ["O", 0.1946, 0.8491, 0.8893], ["O", 0.2297, 0.4632, 0.8912], ["O", 0.1406, 0.3439, 0.9665], ["Si", 0.6412, 0.2097, 0.8818], ["O", 0.4828, 0.0017, 0.602], ["O", 0.7758, 0.1889, 0.8723], ["O", 0.6309, 0.8133, 0.6022], ["O", 0.7815, 0.1452, 0.675], ["O", 0.8375, 0.7266, 0.9648], ["Si", 0.785, 0.2361, 0.7031], ["O", 0.0498, 0.586, 0.866], ["O", 0.6162, 0.1785, 0.8079], ["Si", 0.5963, 0.9671, 0.7381], ["O", 0.8415, 0.6585, 0.6033], ["O", 0.1412, 0.8424, 0.8394], ["O", 0.6133, 0.6114, 0.7709], ["O", 0.4472, 0.6997, 0.6456], ["O", 0.3789, 0.3624, 0.7807], ["Si", 0.6546, 0.3386, 0.9355], ["Si", 0.9416, 0.768, 0.7155], ["Si", 0.4996, 0.0138, 0.7982], ["O", 0.9438, 0.375, 0.7081], ["O", 0.8567, 0.1965, 0.9677], ["O", 0.2153, 0.2343, 0.9187], ["O", 0.0173, 0.2254, 0.6426], ["Si", 0.1725, 0.0721, 0.7173], ["Si", 0.3519, 0.8438, 0.9544], ["O", 0.1059, 0.7254, 0.7922], ["Si", 0.7292, 0.7751, 0.7622], ["O", 0.6326, 0.3632, 0.7705], ["O", 0.9556, 0.6263, 0.7107], ["Si", 0.3506, 0.9618, 0.9009], ["O", 0.3307, 0.762, 0.8582], ["O", 0.2033, 0.8375, 0.9658], ["Tm", 0.9281, 0.0514, 0.6722], ["O", 0.6773, 0.5483, 0.6918], ["Si", 0.5759, 0.517, 0.9343], ["O", 0.6438, 0.3524, 0.8716], ["O", 0.3259, 0.0559, 0.9239], ["Si", 0.211, 0.3003, 0.8874], ["O", 0.3405, 0.1496, 0.6009], ["Si", 0.3443, 0.1607, 0.6627], ["O", 0.4788, 0.0616, 0.8801], ["O", 0.9783, 0.156, 0.8068], ["Tm", 0.4093, 0.6441, 0.7214], ["Si", 0.1627, 0.882, 0.807], ["O", 0.8354, 0.9012, 0.9185], ["Si", 0.1684, 0.749, 0.8618], ["O", 0.985, 0.0033, 0.9665], ["Si", 0.0364, 0.5399, 0.7218], ["O", 0.1029, 0.8992, 0.7222], ["O", 0.6741, 0.6147, 0.6433], ["Si", 0.0151, 0.552, 0.788], ["O", 0.3466, 0.6969, 0.966], ["O", 0.4879, 0.9889, 0.9676], ["O", 0.6648, 0.3814, 0.6038], ["Si", 0.2694, 0.3161, 0.7542], ["O", 0.4962, 0.3112, 0.6619], ["O", 0.2034, 0.6131, 0.7148], ["Si", 0.7331, 0.319, 0.7893], ["Si", 0.1204, 0.1946, 0.6223], ["O", 0.1109, 0.2973, 0.7622], ["Si", 0.9946, 0.3417, 0.9535], ["O", 0.8751, 0.9376, 0.8413], ["O", 0.6652, 0.2253, 0.9165], ["O", 0.3831, 0.8479, 0.9208], ["O", 0.1927, 0.3302, 0.6013], ["O", 0.08, 0.4517, 0.8009], ["Si", 0.5537, 0.4499, 0.7845], ["O", 0.8102, 0.167, 0.6029], ["O", 0.6917, 0.857, 0.9666], ["Tm", 0.4128, 0.6719, 0.8942], ["O", 0.5221, 0.8979, 0.8176], ["Si", 0.4962, 0.8054, 0.8457], ["O", 0.9881, 0.483, 0.6041], ["O", 0.2992, 0.1148, 0.6941], ["O", 0.3451, 0.436, 0.7309], ["O", 0.0268, 0.0434, 0.6044], ["O", 0.3103, 0.1786, 0.9677], ["Tm", 0.8314, 0.0049, 0.8786], ["Si", 0.7042, 0.7036, 0.6742], ["Tm", 0.5605, 0.8828, 0.6693], ["O", 0.8091, 0.8859, 0.7874], ["O", 0.658, 0.3095, 0.9676], ["O", 0.0448, 0.2058, 0.8768], ["O", 0.84, 0.259, 0.7774], ["Si", 0.6535, 0.4046, 0.6772], ["O", 0.742, 0.8695, 0.6584], ["Si", 0.7328, 0.5293, 0.6242], ["O", 0.0728, 0.9641, 0.8013], ["Tm", 0.883, 0.318, 0.6331], ["O", 0.0055, 0.5277, 0.755], ["O", 0.3626, 0.0321, 0.6471], ["Tm", 0.9903, 0.3792, 0.8798], ["Si", 0.9342, 0.9848, 0.8103], ["O", 0.4838, 0.6472, 0.8502], ["O", 0.5422, 0.5916, 0.9097], ["O", 0.9987, 0.4857, 0.9676], ["Si", 0.839, 0.8741, 0.9506], ["O", 0.5954, 0.8831, 0.8731], ["O", 0.727, 0.5123, 0.9306], ["Si", 0.4806, 0.6739, 0.6149], ["O", 0.4883, 0.3296, 0.9296], ["O", 0.5859, 0.4633, 0.8168], ["Si", 0.3424, 0.0073, 0.6138], ["O", 0.775, 0.448, 0.6504], ["O", 0.8409, 0.7644, 0.7412], ["Si", 0.0025, 0.2878, 0.7865], ["O", 0.4912, 0.8954, 0.7117], ["O", 0.8787, 0.8043, 0.6873], ["O", 0.3353, 0.9834, 0.8012], ["O", 0.5724, 0.7085, 0.6918], ["O", 0.5197, 0.5242, 0.9651], ["O", 0.5261, 0.9915, 0.7659], ["O", 0.8539, 0.4771, 0.8023], ["Si", 0.3185, 0.1927, 0.9347], ["O", 0.3394, 0.6644, 0.5994], ["O", 0.1956, 0.8634, 0.6032], ["O", 0.491, 0.5317, 0.6025]]}, "structure_after_r2scan": {"lattice_angstrom": [[9.228, 5.328, 0.0], [-9.228, 5.328, 0.0], [0.0, 0.0, 48.18]], "sites_fractional": [["Si", 0.998, 0.4947, 0.5702], ["Si", 0.1672, 0.8327, 0.5684], ["Si", 0.0019, 0.0041, 0.5701], ["Si", 0.1696, 0.3314, 0.5679], ["Si", 0.33, 0.6654, 0.5664], ["Si", 0.3335, 0.163, 0.5671], ["Si", 0.4958, 0.5024, 0.5684], ["Si", 0.6616, 0.8295, 0.569], ["Si", 0.4988, 0.9986, 0.5673], ["Si", 0.6644, 0.3389, 0.5691], ["Si", 0.8331, 0.6622, 0.5696], ["Si", 0.8285, 0.1654, 0.5695], ["C", 0.162, 0.6642, 0.556], ["C", 0.3323, 0.9974, 0.554], ["C", 0.1672, 0.1645, 0.5551], ["C", 0.3306, 0.4985, 0.5543], ["C", 0.4995, 0.8335, 0.5546], ["C", 0.497, 0.3347, 0.5562], ["C", 0.6677, 0.6655, 0.5561], ["C", 0.8313, 0.998, 0.5574], ["C", 0.6641, 0.1695, 0.5563], ["C", 0.8338, 0.4986, 0.5557], ["C", 0.9986, 0.8337, 0.5577], ["C", 0.0001, 0.33, 0.5564], ["Si", 0.1653, 0.6659, 0.5167], ["Si", 0.3331, 0.9992, 0.5158], ["Si", 0.1665, 0.166, 0.5163], ["Si", 0.3327, 0.4993, 0.5159], ["Si", 0.5002, 0.8337, 0.5161], ["Si", 0.4995, 0.3339, 0.5166], ["Si", 0.6671, 0.6664, 0.5168], ["Si", 0.833, 0.9993, 0.5173], ["Si", 0.6664, 0.1677, 0.5168], ["Si", 0.8335, 0.4995, 0.5168], ["Si", 0.9994, 0.8334, 0.5173], ["Si", 0.0, 0.3328, 0.517], ["C", 0.1667, 0.5, 0.5036], ["C", 0.3333, 0.8333, 0.5036], ["C", 0.1667, 1.0, 0.5036], ["C", 0.3333, 0.3333, 0.5036], ["C", 0.5, 0.6667, 0.5036], ["C", 0.5, 0.1667, 0.5036], ["C", 0.6667, 0.5, 0.5036], ["C", 0.8333, 0.8333, 0.5036], ["C", 0.6667, 1.0, 0.5036], ["C", 0.8333, 0.3333, 0.5036], ["C", 0.0, 0.6667, 0.5036], ["C", 0.0, 0.1667, 0.5036], ["Si", 0.1667, 0.5, 0.4643], ["Si", 0.3333, 0.8333, 0.4643], ["Si", 0.1667, 1.0, 0.4643], ["Si", 0.3333, 0.3333, 0.4643], ["Si", 0.5, 0.6667, 0.4643], ["Si", 0.5, 0.1667, 0.4643], ["Si", 0.6667, 0.5, 0.4643], ["Si", 0.8333, 0.8333, 0.4643], ["Si", 0.6667, 1.0, 0.4643], ["Si", 0.8333, 0.3333, 0.4643], ["Si", 0.0, 0.6667, 0.4643], ["Si", 0.0, 0.1667, 0.4643], ["C", 0.1667, 0.6667, 0.4512], ["C", 0.3333, 0.0, 0.4512], ["C", 0.1667, 0.1667, 0.4512], ["C", 0.3333, 0.5, 0.4512], ["C", 0.5, 0.8333, 0.4512], ["C", 0.5, 0.3333, 0.4512], ["C", 0.6667, 0.6667, 0.4512], ["C", 0.8333, 0.0, 0.4512], ["C", 0.6667, 0.1667, 0.4512], ["C", 0.8333, 0.5, 0.4512], ["C", 0.0, 0.8333, 0.4512], ["C", 0.0, 0.3333, 0.4512], ["Si", 0.1667, 0.6667, 0.412], ["Si", 0.3333, 0.0, 0.412], ["Si", 0.1667, 0.1667, 0.412], ["Si", 0.3333, 0.5, 0.412], ["Si", 0.5, 0.8333, 0.412], ["Si", 0.5, 0.3333, 0.412], ["Si", 0.6667, 0.6667, 0.412], ["Si", 0.8333, 0.0, 0.412], ["Si", 0.6667, 0.1667, 0.412], ["Si", 0.8333, 0.5, 0.412], ["Si", 0.0, 0.8333, 0.412], ["Si", 0.0, 0.3333, 0.412], ["C", 1.0, 0.5, 0.3991], ["C", 0.1667, 0.8333, 0.3991], ["C", 0.0, 0.0, 0.3991], ["C", 0.1667, 0.3333, 0.3991], ["C", 0.3333, 0.6667, 0.3991], ["C", 0.3333, 0.1667, 0.3991], ["C", 0.5, 0.5, 0.3991], ["C", 0.6667, 0.8333, 0.3991], ["C", 0.5, 1.0, 0.3991], ["C", 0.6667, 0.3333, 0.3991], ["C", 0.8333, 0.6667, 0.3991], ["C", 0.8333, 0.1667, 0.3991], ["Si", 1.0, 0.5, 0.3598], ["Si", 0.1667, 0.8333, 0.3598], ["Si", 0.0, 0.0, 0.3598], ["Si", 0.1667, 0.3333, 0.3598], ["Si", 0.3333, 0.6667, 0.3598], ["Si", 0.3333, 0.1667, 0.3598], ["Si", 0.5, 0.5, 0.3598], ["Si", 0.6667, 0.8333, 0.3598], ["Si", 0.5, 1.0, 0.3598], ["Si", 0.6667, 0.3333, 0.3598], ["Si", 0.8333, 0.6667, 0.3598], ["Si", 0.8333, 0.1667, 0.3598], ["C", 0.1667, 0.6667, 0.3467], ["C", 0.3333, 0.0, 0.3467], ["C", 0.1667, 0.1667, 0.3467], ["C", 0.3333, 0.5, 0.3467], ["C", 0.5, 0.8333, 0.3467], ["C", 0.5, 0.3333, 0.3467], ["C", 0.6667, 0.6667, 0.3467], ["C", 0.8333, 0.0, 0.3467], ["C", 0.6667, 0.1667, 0.3467], ["C", 0.8333, 0.5, 0.3467], ["C", 0.0, 0.8333, 0.3467], ["C", 0.0, 0.3333, 0.3467], ["H", 0.1667, 0.6667, 0.3245], ["H", 0.3333, 0.0, 0.3245], ["H", 0.1667, 0.1667, 0.3245], ["H", 0.3333, 0.5, 0.3245], ["H", 0.5, 0.8333, 0.3245], ["H", 0.5, 0.3333, 0.3245], ["H", 0.6667, 0.6667, 0.3245], ["H", 0.8333, 0.0, 0.3245], ["H", 0.6667, 0.1667, 0.3245], ["H", 0.8333, 0.5, 0.3245], ["H", 0.0, 0.8333, 0.3245], ["H", 0.0, 0.3333, 0.3245], ["Si", 0.0005, 0.4994, 0.0008], ["Si", 0.1719, 0.8334, 0.9999], ["Si", 0.0001, 0.0019, 0.0], ["Si", 0.1634, 0.3346, 1.0], ["Si", 0.3358, 0.6668, 0.0007], ["Si", 0.3299, 0.1669, 0.001], ["Si", 0.5061, 0.5032, 0.9991], ["Si", 0.67, 0.8371, 0.0003], ["Si", 0.5016, 0.0005, 0.0013], ["Si", 0.6666, 0.3295, 0.0007], ["Si", 0.8354, 0.6756, 0.9984], ["Si", 0.8371, 0.1692, 0.0013], ["C", 0.1679, 0.6661, 0.0133], ["C", 0.3346, 0.0024, 0.0134], ["C", 0.165, 0.1687, 0.013], ["C", 0.3363, 0.4996, 0.0115], ["C", 0.5021, 0.8336, 0.0135], ["C", 0.5007, 0.334, 0.0123], ["C", 0.668, 0.6687, 0.013], ["C", 0.8349, 0.0018, 0.0138], ["C", 0.6681, 0.1656, 0.0136], ["C", 0.8327, 0.5037, 0.0112], ["C", 0.005, 0.8356, 0.0122], ["C", 0.0009, 0.3355, 0.0149], ["Si", 0.1666, 0.6663, 0.0523], ["Si", 0.3332, 0.0002, 0.0524], ["Si", 0.1654, 0.1667, 0.0523], ["Si", 0.3339, 0.4999, 0.0518], ["Si", 0.5008, 0.8333, 0.0525], ["Si", 0.5001, 0.3336, 0.052], ["Si", 0.6668, 0.6668, 0.0521], ["Si", 0.8336, 0.0004, 0.0525], ["Si", 0.6668, 0.166, 0.0526], ["Si", 0.8331, 0.5012, 0.0516], ["Si", 0.001, 0.8335, 0.0518], ["Si", 0.0003, 0.3335, 0.053], ["C", 0.1667, 0.5, 0.0652], ["C", 0.3333, 0.8333, 0.0652], ["C", 0.1667, 1.0, 0.0652], ["C", 0.3333, 0.3333, 0.0652], ["C", 0.5, 0.6667, 0.0652], ["C", 0.5, 0.1667, 0.0652], ["C", 0.6667, 0.5, 0.0652], ["C", 0.8333, 0.8333, 0.0652], ["C", 0.6667, 1.0, 0.0652], ["C", 0.8333, 0.3333, 0.0652], ["C", 0.0, 0.6667, 0.0652], ["C", 0.0, 0.1667, 0.0652], ["Si", 0.1667, 0.5, 0.1045], ["Si", 0.3333, 0.8333, 0.1045], ["Si", 0.1667, 1.0, 0.1045], ["Si", 0.3333, 0.3333, 0.1045], ["Si", 0.5, 0.6667, 0.1045], ["Si", 0.5, 0.1667, 0.1045], ["Si", 0.6667, 0.5, 0.1045], ["Si", 0.8333, 0.8333, 0.1045], ["Si", 0.6667, 1.0, 0.1045], ["Si", 0.8333, 0.3333, 0.1045], ["Si", 0.0, 0.6667, 0.1045], ["Si", 0.0, 0.1667, 0.1045], ["C", 0.1667, 0.6667, 0.1176], ["C", 0.3333, 0.0, 0.1176], ["C", 0.1667, 0.1667, 0.1176], ["C", 0.3333, 0.5, 0.1176], ["C", 0.5, 0.8333, 0.1176], ["C", 0.5, 0.3333, 0.1176], ["C", 0.6667, 0.6667, 0.1176], ["C", 0.8333, 0.0, 0.1176], ["C", 0.6667, 0.1667, 0.1176], ["C", 0.8333, 0.5, 0.1176], ["C", 0.0, 0.8333, 0.1176], ["C", 0.0, 0.3333, 0.1176], ["Si", 0.1667, 0.6667, 0.1568], ["Si", 0.3333, 0.0, 0.1568], ["Si", 0.1667, 0.1667, 0.1568], ["Si", 0.3333, 0.5, 0.1568], ["Si", 0.5, 0.8333, 0.1568], ["Si", 0.5, 0.3333, 0.1568], ["Si", 0.6667, 0.6667, 0.1568], ["Si", 0.8333, 0.0, 0.1568], ["Si", 0.6667, 0.1667, 0.1568], ["Si", 0.8333, 0.5, 0.1568], ["Si", 0.0, 0.8333, 0.1568], ["Si", 0.0, 0.3333, 0.1568], ["C", 1.0, 0.5, 0.1697], ["C", 0.1667, 0.8333, 0.1697], ["C", 0.0, 0.0, 0.1697], ["C", 0.1667, 0.3333, 0.1697], ["C", 0.3333, 0.6667, 0.1697], ["C", 0.3333, 0.1667, 0.1697], ["C", 0.5, 0.5, 0.1697], ["C", 0.6667, 0.8333, 0.1697], ["C", 0.5, 1.0, 0.1697], ["C", 0.6667, 0.3333, 0.1697], ["C", 0.8333, 0.6667, 0.1697], ["C", 0.8333, 0.1667, 0.1697], ["Si", 1.0, 0.5, 0.209], ["Si", 0.1667, 0.8333, 0.209], ["Si", 0.0, 0.0, 0.209], ["Si", 0.1667, 0.3333, 0.209], ["Si", 0.3333, 0.6667, 0.209], ["Si", 0.3333, 0.1667, 0.209], ["Si", 0.5, 0.5, 0.209], ["Si", 0.6667, 0.8333, 0.209], ["Si", 0.5, 1.0, 0.209], ["Si", 0.6667, 0.3333, 0.209], ["Si", 0.8333, 0.6667, 0.209], ["Si", 0.8333, 0.1667, 0.209], ["C", 0.1667, 0.6667, 0.2221], ["C", 0.3333, 0.0, 0.2221], ["C", 0.1667, 0.1667, 0.2221], ["C", 0.3333, 0.5, 0.2221], ["C", 0.5, 0.8333, 0.2221], ["C", 0.5, 0.3333, 0.2221], ["C", 0.6667, 0.6667, 0.2221], ["C", 0.8333, 0.0, 0.2221], ["C", 0.6667, 0.1667, 0.2221], ["C", 0.8333, 0.5, 0.2221], ["C", 0.0, 0.8333, 0.2221], ["C", 0.0, 0.3333, 0.2221], ["H", 0.1667, 0.6667, 0.2443], ["H", 0.3333, 0.0, 0.2443], ["H", 0.1667, 0.1667, 0.2443], ["H", 0.3333, 0.5, 0.2443], ["H", 0.5, 0.8333, 0.2443], ["H", 0.5, 0.3333, 0.2443], ["H", 0.6667, 0.6667, 0.2443], ["H", 0.8333, 0.0, 0.2443], ["H", 0.6667, 0.1667, 0.2443], ["H", 0.8333, 0.5, 0.2443], ["H", 0.0, 0.8333, 0.2443], ["H", 0.0, 0.3333, 0.2443], ["O", 0.713, 0.0749, 0.7295], ["O", 0.3296, 0.2713, 0.869], ["O", 0.9728, 0.3374, 0.9216], ["Tm", 0.5322, 0.4354, 0.8564], ["O", 0.2043, 0.1465, 0.6475], ["O", 0.2258, 0.1002, 0.747], ["O", 0.6325, 0.7947, 0.7469], ["O", 0.0339, 0.0533, 0.7078], ["O", 0.669, 0.2518, 0.6953], ["O", 0.185, 0.8247, 0.8907], ["O", 0.2218, 0.4298, 0.8902], ["O", 0.1411, 0.338, 0.9662], ["Si", 0.6344, 0.1784, 0.8822], ["O", 0.4803, 0.9959, 0.6015], ["O", 0.7664, 0.1528, 0.873], ["O", 0.6287, 0.8059, 0.6025], ["O", 0.7727, 0.0926, 0.677], ["O", 0.835, 0.7117, 0.9649], ["Si", 0.7746, 0.1883, 0.7038], ["O", 0.0378, 0.5581, 0.8677], ["O", 0.5952, 0.1278, 0.8089], ["Si", 0.5852, 0.9181, 0.7397], ["O", 0.8337, 0.6435, 0.6038], ["O", 0.1367, 0.8131, 0.8408], ["O", 0.5897, 0.5551, 0.7669], ["O", 0.4458, 0.68, 0.6461], ["O", 0.3639, 0.3096, 0.7811], ["Si", 0.6522, 0.3187, 0.9351], ["Si", 0.9357, 0.7178, 0.7164], ["Si", 0.4819, 0.9626, 0.7991], ["O", 0.9331, 0.3238, 0.7104], ["O", 0.8561, 0.1899, 0.9677], ["O", 0.209, 0.2096, 0.9189], ["O", 0.0139, 0.2073, 0.6436], ["Si", 0.1583, 0.0221, 0.7179], ["Si", 0.349, 0.8332, 0.9549], ["O", 0.0918, 0.6648, 0.7967], ["Si", 0.7191, 0.7216, 0.7623], ["O", 0.6198, 0.314, 0.7713], ["O", 0.9486, 0.5744, 0.7128], ["Si", 0.3434, 0.9381, 0.9013], ["O", 0.3195, 0.7288, 0.861], ["O", 0.2016, 0.8291, 0.9659], ["Tm", 0.9308, 0.0163, 0.6708], ["O", 0.6699, 0.5047, 0.6932], ["Si", 0.5767, 0.4984, 0.934], ["O", 0.6392, 0.3204, 0.8709], ["O", 0.3252, 0.0379, 0.9238], ["Si", 0.2031, 0.2668, 0.887], ["O", 0.3361, 0.1401, 0.6011], ["Si", 0.3335, 0.1327, 0.6635], ["O", 0.4718, 0.0317, 0.88], ["O", 0.9519, 0.089, 0.8066], ["Tm", 0.4026, 0.5897, 0.7241], ["Si", 0.1471, 0.8289, 0.8078], ["O", 0.8314, 0.8752, 0.9187], ["Si", 0.159, 0.7203, 0.864], ["O", 0.982, 0.9915, 0.9662], ["Si", 0.0265, 0.4867, 0.7246], ["O", 0.0987, 0.8501, 0.7214], ["O", 0.6627, 0.5785, 0.6447], ["Si", 0.9993, 0.4932, 0.791], ["O", 0.3441, 0.6867, 0.9664], ["O", 0.4859, 0.9793, 0.9673], ["O", 0.6599, 0.3668, 0.6032], ["Si", 0.2508, 0.259, 0.7551], ["O", 0.4888, 0.2785, 0.6621], ["O", 0.1938, 0.557, 0.718], ["Si", 0.7158, 0.2655, 0.7905], ["Si", 0.1187, 0.1823, 0.6228], ["O", 0.0943, 0.2429, 0.7639], ["Si", 0.994, 0.3343, 0.9536], ["O", 0.8646, 0.8833, 0.843], ["O", 0.6584, 0.2005, 0.9168], ["O", 0.3772, 0.828, 0.9214], ["O", 0.1878, 0.32, 0.602], ["O", 0.0585, 0.3876, 0.8038], ["Si", 0.5388, 0.4016, 0.784], ["O", 0.8133, 0.1636, 0.6027], ["O", 0.6906, 0.8465, 0.9664], ["Tm", 0.3989, 0.6401, 0.8968], ["O", 0.5046, 0.8497, 0.8189], ["Si", 0.481, 0.7635, 0.8475], ["O", 0.9894, 0.479, 0.6037], ["O", 0.2871, 0.0801, 0.6945], ["O", 0.3229, 0.3737, 0.7308], ["O", 0.0244, 0.0337, 0.6043], ["O", 0.3086, 0.1643, 0.9676], ["Tm", 0.8229, 0.9683, 0.8787], ["Si", 0.6983, 0.6621, 0.676], ["Tm", 0.5609, 0.8472, 0.673], ["O", 0.7839, 0.8117, 0.7904], ["O", 0.6559, 0.2983, 0.9675], ["O", 0.0363, 0.1715, 0.8766], ["O", 0.821, 0.2033, 0.7787], ["Si", 0.6479, 0.3665, 0.6768], ["O", 0.7396, 0.8291, 0.6609], ["Si", 0.7296, 0.5081, 0.6242], ["O", 0.0512, 0.9026, 0.8005], ["Tm", 0.8964, 0.3148, 0.6327], ["O", 0.9941, 0.4744, 0.7579], ["O", 0.3476, 0.0061, 0.6467], ["Tm", 0.9834, 0.3487, 0.8793], ["Si", 0.9144, 0.9211, 0.8113], ["O", 0.4636, 0.6045, 0.8513], ["O", 0.5384, 0.5662, 0.9089], ["O", 0.9986, 0.4793, 0.9672], ["Si", 0.8368, 0.8584, 0.9512], ["O", 0.5849, 0.843, 0.8741], ["O", 0.7264, 0.492, 0.9294], ["Si", 0.4788, 0.6648, 0.6149], ["O", 0.486, 0.3106, 0.9293], ["O", 0.5778, 0.4336, 0.8159], ["Si", 0.3375, 0.9957, 0.6133], ["O", 0.7705, 0.4203, 0.6499], ["O", 0.8387, 0.7165, 0.7428], ["Si", 0.9819, 0.2272, 0.7878], ["O", 0.4741, 0.8394, 0.7146], ["O", 0.873, 0.7532, 0.6883], ["O", 0.3166, 0.9287, 0.7998], ["O", 0.5633, 0.6627, 0.6932], ["O", 0.5219, 0.5111, 0.9646], ["O", 0.5149, 0.9376, 0.7677], ["O", 0.8366, 0.4196, 0.8046], ["Si", 0.3162, 0.1735, 0.9348], ["O", 0.3394, 0.6608, 0.5997], ["O", 0.1914, 0.8535, 0.6024], ["O", 0.4888, 0.5242, 0.6022]]}, "definitions": "The barrier for holes is the channel's valence edge less the insulator's, and that for electrons is the insulator's conduction edge less the channel's. By our own rule, the glass's valence edge passes over one filled level for every 20 anions, which in oxides usually puts it 0.2 to 0.7 eV under the highest, and with nitrogen can put it further. Its conduction edge passes over up to as many empty levels that are spread over fewer than ten atoms.", "run_times": ["r²SCAN and HSE06 on the channel's crystal in our DFT code (8 atoms): 8 s on 16 vCPUs (Intel Xeon).", "melt, quench and vibrations of the glass with PET-MAD, 6 runs (116 atoms): 1,670 to 2,416 s each on 4 vCPUs (AMD EPYC, Intel Xeon).", "r²SCAN relaxation of the glass in our DFT code, 6 runs (116 atoms): 146 to 759 s each on 16 vCPUs (AMD EPYC, Intel Xeon).", "levels of the glass in our DFT code, once with HSE06 and twice with dielectric-dependent PBE0, 6 runs (116 atoms): 254 to 1,258 s each on 16 vCPUs (AMD EPYC, Intel Xeon).", "melt and quench of the insulator on the channel with PET-MAD, 10 runs (296 atoms): 1,083 to 3,422 s each on 16 vCPUs (AMD EPYC).", "r²SCAN relaxation of the stack in our DFT code, 10 runs (392 atoms): 172 to 1,094 s each on 16 vCPUs (AMD EPYC, Intel Xeon)."]}